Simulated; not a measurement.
{"formula": "LaPdBi", "space_group": "F-43m", "property": "the elastic constants, and the bulk, shear and Young's moduli", "method": {"name": "small strains, starting from the crystal as relaxed in optB88-vdW", "program": "VASP 6.6.1", "run_in": "optB88-vdW", "as_run": ["VASP strained the relaxed crystal, in optB88-vdW."], "in_general": "The cell is strained slightly along each independent direction, its atoms are relaxed, and the elastic constants are read from the stresses, in the ground state's own method and magnetic order. The moduli are Hill's means for a dense polycrystal at 0 K. They say how a perfect crystal gives at first, and nothing of when it yields or breaks. Our DFT code, VASP or ABINIT gives the forces and stresses, and our own scripts fit the constants to them. Outside our DFT code they also relax the atoms, and they correct VASP's stress for its cutoff."}, "notes": ["VASP strained the relaxed crystal, in optB88-vdW."], "structure": {"cell": {"a": 6.944}, "sites": [["La", "4a", 0, 0, 0], ["Pd", "4c", 0.25, 0.25, 0.25], ["Bi", "4b", 0.5, 0.5, 0.5]], "relaxed_in": "optB88-vdW", "starting_structure": "a calculated one from the Materials Project"}, "values": {"bulk_modulus_in_GPa": 73, "shear_modulus_in_GPa": 31, "Young's_modulus_in_GPa": 82}, "notes_on_the_results": {"notes": ["Elastic constants in GPa (atoms relaxed under strains of about 1%): C₁₁ = 125, C₁₂ = 46.8, C₄₄ = 27.2.", "A polycrystal, by Hill's mean: bulk modulus 72.8 GPa, shear modulus 31.4 GPa, Young's modulus 82.4 GPa, Poisson's ratio 0.31."]}, "run_times": {"this_calculation": ["The learned potential PET-OMat, finite-difference Hessian to precondition DFT's relaxation, 2 runs (3 atoms): 12 to 13 s each on 4 vCPUs (Intel Xeon).", "VASP, optB88-vdW relaxation in a fixed cell for the elastic constants, 2 runs (3 atoms, 15×15×15 k-mesh, 2 steps): 6.0 to 6.2 min each on 16 vCPUs (Intel Xeon).", "Together these used 3.3 vCPU-hours."]}}